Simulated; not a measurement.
{"formula": "Nb2SiTe4", "space_group": "P2_1/c", "property": "point defect", "of": {"defect": "Sb on Te's site", "site": ["Te", "4e", 0.4362, 0.017, 0.6193]}, "method": {"name": "HSE06 supercell at one k-point, with the atoms held where r²SCAN+rVV10 left them after a search in PBEsol, and corrected for its size", "program": "VASP 6.6.1, with our DFT code for the band gap and the permittivities, our DFT code for the step to the valence-band top, and pydefect 0.10.1 for the correction", "known_error": "Only two deep acceptors' levels were checked, which were 0.06 and 0.13 eV deeper than measured. Any check of this hybrid's levels against measurement, here or in the notes, used r²SCAN's step from the supercell's highest filled level to the valence-band top. None was repeated with the hybrid's own step, which is used here. That step is calculated in our DFT code, and is taken to be the same in VASP."}, "notes": ["Only the nearest neighbours are listed, so longer bonds may be left out.", "A shallow level's depth isn't the hybrid's own, since the model takes its mass and permittivity from the study in r²SCAN."], "caution": "Some of these results are doubtful; see the notes after them.", "values": {"host_band_gap_eV": 0.38, "stable_charges": [0, -1], "transition_levels": [{"charges": "0/-1", "above_valence_band_eV": 0.04, "below_conduction_band_eV": 0.33, "kind": "shallow acceptor"}]}, "structure": {"cell": {"a": 6.36, "b": 7.924, "c": 15.003, "beta": 106.88}, "sites": [["Nb", "4e", 0.1466, 0.0367, 0.2497], ["Nb", "4e", 0.3536, 0.7124, 0.2501], ["Si", "4e", 0.2499, 0.1255, 0.7503], ["Te", "4e", 0.0631, 0.2347, 0.881], ["Te", "4e", 0.1156, 0.733, 0.8808], ["Te", "4e", 0.3845, 0.5176, 0.6188], ["Te", "4e", 0.4362, 0.017, 0.6193]], "relaxed_in": "r²SCAN+rVV10", "starting_structure": "a calculated one from the Materials Project"}, "ground_state": {"method": "r²SCAN+rVV10", "program": "our DFT code", "energy_above_hull_meV_per_atom": 0, "magnetic_order": "none"}, "notes_on_the_results": {"notes": ["Charges from +1 to −1 were calculated, in a supercell of 56 atoms whose images lie 10.2 Å apart. There, at one mean-value k-point, away from Γ, VASP relaxed ten defect structures with PBEsol, and then, with r²SCAN+rVV10, the best at each charge that the defect held. A relaxation stops, often at its first step in the second functional, once it is predicted to gain under 4 meV more in the first or 8 meV in the second, and that gain is counted. One that runs out of steps may have up to 50 meV left. The size correction (after Kumagai and Oba) uses a static permittivity of 9 to 23 by axis, from our DFT code's perturbation theory with r²SCAN. That functional gives this crystal a direct gap of only 0.41 eV, so the permittivity is a rough one, from a coarse k-mesh that avoids the points of high symmetry. Of three sites it is on the one that is lowest at a charge of −1, by 0.01 and 0.01 eV in PBEsol. Its other charges were started only there, and on another site its levels may differ. Of the four sites that Te has, only three were calculated.", "VASP then ran HSE06 on three of the defect's structures and on the perfect cell, with the atoms held. Those are the states that were stable in r²SCAN or might become so, and the hybrid hasn't tested any other charge. The valence-band top is the perfect cell's highest level, moved by HSE06's own step from its k-point to the true top, and the gap of 0.4 eV is HSE06's by our DFT code. These values leave out spin–orbit coupling, which hardly changes the ground state's gap. The step from the perfect cell's highest filled level to the valence-band top is 0.38 eV, by two HSE06 runs in our DFT code on r²SCAN+rVV10's structures: the perfect supercell at its one k-point, and the crystal's own cell on a k-mesh. Having only one k-point shifts that level, usually downwards through the exact exchange, and counting the step from it cancels that error.", "As the Fermi level rises through the gap, the defect's charge goes from 0 to −1. (0/−1) is shallow: no deeper state of its hole was found, and a hydrogen-like model with a calculated band mass of 0.81 free-electron masses binds it by roughly 0.044 eV. No positive state was found to be stable in the gap (though the crossing (+1/−1) lies only 0.15 eV inside the valence band).", "Counting from the valence-band top, the study from r²SCAN+rVV10's energies, in the same gap, has (0/−1) at 0.06 eV.", "At a charge of −1, it has 1 Si at 2.67 Å and 3 Nb at 2.88 to 3.01 Å, where Te had 1 Si at 2.71 Å and 3 Nb at 2.83 to 2.95 Å.", "The remaining notes are on the crystal's structure and ground state.", "The ground state's band edges weren't searched for again with spin–orbit coupling, so its gap with that may be too wide.", "In r²SCAN+rVV10, a gap as narrow as this crystal's is often half the real one, or less."]}, "run_times": {"this_property": ["Our DFT code, r²SCAN single point (28 atoms, 18 k-points): 20 s on 4 vCPUs (AMD EPYC).", "Our DFT code, r²SCAN single point (28 atoms, 60 k-points): 23 s on 16 vCPUs (AMD EPYC).", "Our DFT code, r²SCAN single point with band energies, 2 runs (28 atoms, 36 k-points): 29 s (bands at 26 k-points) and 50 s (bands at 92 k-points) on 16 vCPUs (AMD EPYC).", "Our DFT code, HSE06 single point with band energies, 3 runs (28 atoms, 16 k-points): from 5.5 min (bands at 3 k-points) to 8.8 min (bands at 9 k-points) on 32 vCPUs (AMD EPYC), summing to 23 min.", "Our DFT code, HSE06 single point (28 atoms, 16 k-points): 3.8 min on 32 vCPUs (AMD EPYC).", "Our DFT code, r²SCAN single point with band energies (28 atoms, 30 k-points, bands at 4 k-points): 14 s on 16 vCPUs (AMD EPYC).", "Our DFT code, r²SCAN DFPT permittivity and Born charges with their ground state (28 atoms, 18 k-points): 17 min on 16 vCPUs (AMD EPYC).", "Our DFT code, r²SCAN DFPT Γ-point phonons with their ground state (28 atoms, 18 k-points): 2.8 h on 16 vCPUs (AMD EPYC).", "pydefect, finite-size charge corrections, 12 runs: 2 to 4 s each on 4 vCPUs, summing to 37 s.", "Our DFT code, HSE06 single point of the perfect supercell for the step to the valence-band top (56 atoms, 1 k-point): 58 s on 16 vCPUs (Intel Xeon).", "Our DFT code, HSE06 single point with band edges for the step to the valence-band top (28 atoms, 32 k-points): 1.8 min on 16 vCPUs (Intel Xeon).", "Its runs, timed or not, include those on the perfect crystal, and the semilocal search for the defect's structures."]}}